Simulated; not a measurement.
{"case": "F in place of O at the interface of Pt(110) on β-Ga₂O₃(100)", "method": "The results below are calculated by density functional theory, and not measured. Each follows the name of its functional. The learned potential PET-MAD relaxed 116 starting structures. From its lowest and displacements of the best, r²SCAN in our DFT code (PAW, 500 eV, Gaussian smearing of 0.1 eV) relaxed 25 to 0.02 eV/Å on a shifted 4×3 k-mesh, and gave the listed sites' values on 7×5. The slab has a dipole correction. Its two ends are held, at the distance that PET-MAD's relaxation or else the clean cell gave, unless r²SCAN's stress across it was over 0.3 GPa and so reset that. HSE06, also in our DFT code, ran on the whole cell at r²SCAN's structures. Its value is its difference from r²SCAN on 4×3, added to r²SCAN's. Taking that on 2×2 instead moves the energies and shifts that are given by up to 0.03 eV. For 4 of HSE06's sites our DFT code warned that a state with a gap or unpaired electrons might lie lower, which wasn't pursued. Band edges are the bulk crystal's in the same functional, placed in the cell by the potential at its atoms. For the lower density, only each region's lowest site, and any undistorted rival of a distorted one, were relaxed again by r²SCAN in a wider cell, with spin where they had it and values on 3×4. The meshes leave a change of under about 0.03 eV between the densities unresolved. A site has spin only where a moment is given. Nothing has spin–orbit coupling.", "check_against_measurements": "Too few measurements were found to check this method on compounds: r²SCAN missed 5 measured shifts of the barrier, all but one by hydrogen at an unknown density, by 0.06 eV (root mean square), against 0.14 eV for guessing no change. At contacts on Si and Ge the same method failed its checks of both segregation energies and shifts. No measurement tested a segregation or partition energy at a contact on a compound, which site is lowest, the barriers themselves, or any value in HSE06 or at the lower density.", "numerical_checks": "In 24 cases at contacts, r²SCAN single points in VASP came within 0.08 eV of our DFT code's for one segregation energy each and any shift, and a finer k-mesh moved those by up to 0.04 eV. A longer search found no lower site for that energy but for a form of Se in Si that only a dense sheet can take. A slab thinner by a fifth moved four dopants' energies at one contact by up to 0.07 eV from the semiconductor's interior and 0.13 eV from the metal's.", "limits": "This is one ordered interface at 0 K, with one dopant atom in each cell. It has no steps, dislocations, vacancies, clusters or second phases, which can dominate a real sample, and nothing tests whether so much of the dopant would dissolve.", "interface": "Calculated figures here are r²SCAN's, unless another method is named. Pt (fcc, space group Fm-3m, with a = 3.94 Å before straining) is laid with its (110) face on β-Ga₂O₃(100), and its [0 0 1] direction along the semiconductor's [0 1 −1]. The semiconductor has r²SCAN's own lattice, and the contact is strained to fit it, by −0.1% along that direction and −3.4% across it, with a shear strain of 1.7%. That leaves it under a mean compression of 3.7 GPa, which a relaxed film lacks. That stress raises a dopant's energy inside the contact by about 0.11 eV for each 5 Å³ that it adds, and does the opposite for one that shrinks the crystal. This orientation was picked because it fits a small cell, and needn't be the one in which a real film grows. The oxide ends in its (100)B cleavage, between layers of GaO₆ octahedra. The β-Ga₂O₃ ends in a plane of 6 O and 3 Ga. The next plane has 4 Pt, and the one over it 5 Pt. The bonds from the semiconductor to the contact, up to 1.2 times the sum of the covalent radii, are 2 Ga–Pt of 2.51 to 2.57 Å and 2 O–Pt of 2.21 to 2.24 Å. The slab has 22 Å of the semiconductor under 16 Å of the contact. The contact's far face is held on the strained crystal's sites, and is bare. The semiconductor's far face is bare too. The learned potential PET-MAD searched over where the contact begins and how the two lie, with single atoms of Pt added or removed, and r²SCAN relaxed 10 of its lowest structures. The lowest of those was taken. Short anneals with that potential then found no lower arrangement of the same atoms, and in r²SCAN another is only 0.09 eV higher. The search may have missed a lower structure, and kept only abrupt ones, so any mixing or further reaction of the two crystals is left out. The structure wasn't compared with a measured one.", "definitions": "The segregation energy is that of the cell with F on the lowest site found at the interface, less that with it on the lowest found in one side's interior, both in place of O. It is negative where the dopant prefers the interface, which reaches from about 5.4 Å under the boundary to 3.1 Å over it. The boundary is the height at which β-Ga₂O₃, below, meets Pt. The energies in sites count from that lowest site at the interface. Every cell is neutral and has one dopant, so in an interior too the dopants form a sheet. Its carriers can pass to the other side, 1 to 2 nm away, so that reference isn't a bulk crystal's at a set Fermi level. The shift is the doped cell's barrier for electrons less the clean cell's, from the electrostatic potential at the deep atoms of each side, so that it includes any band bending in the first 1 to 2 nm. The barrier for holes changes by as much the other way. A barrier lies between the Fermi level and a band edge of bulk β-Ga₂O₃, and is negative where the Fermi level is in that band. It wasn't tried in place of Ga or Pt or as an interstitial, where it may lie lower.", "warnings": ["Some of these results are doubtful; see the notes after them."], "dopant_density_in_1e14_per_cm2": 1.89, "segregation_energy_eV": {"from the interior of β-Ga₂O₃": {"r2SCAN": -1.37, "HSE06": -1.58}}, "electron_barrier_shift_eV": {"r2SCAN": -0.35, "HSE06": -0.4}, "lowest_site_at_the_interface": {"relaxed_in": "r2SCAN", "place": "the first atomic layer of β-Ga₂O₃", "sort": "in place of O", "height_over_the_boundary_A": -1.3, "neighbours": "2 Ga at 1.84 to 2.11 Å", "replaces_atom": 109}, "barriers_eV": {"r2SCAN": {"clean": {"for electrons": 0.7, "for holes": 2.32}, "doped": {"for electrons": 0.35, "for holes": 2.67}}, "HSE06": {"clean": {"for electrons": 1.14, "for holes": 3.05}, "doped": {"for electrons": 0.74, "for holes": 3.45}}}, "at_a_lower_density_in_r2SCAN": {"dopant_density_in_1e14_per_cm2": 0.94, "segregation_energy_eV": {"from the interior of β-Ga₂O₃": -1.07}, "electron_barrier_shift_eV": -0.15, "neighbours_at_the_interface": "2 Ga at 1.85 to 2.12 Å"}, "sites": [{"relaxed_in": "r2SCAN", "place": "the interior of β-Ga₂O₃", "sort": "in place of O", "height_over_the_boundary_A": -11.0, "neighbours": "3 Ga at 1.92 to 2.18 Å", "replaces_atom": 63, "counts_as_the_interface": false, "energy_eV": {"r2SCAN": 1.37, "HSE06": 1.58}, "raises_the_upper_ends_levels_against_the_lowers_by_eV": {"r2SCAN": 0.94}}, {"relaxed_in": "r2SCAN", "place": "the sixth atomic layer of β-Ga₂O₃", "sort": "in place of O", "height_over_the_boundary_A": -7.2, "neighbours": "3 Ga at 1.91 to 2.19 Å", "replaces_atom": 78, "counts_as_the_interface": false, "energy_eV": {"r2SCAN": 1.17}, "raises_the_upper_ends_levels_against_the_lowers_by_eV": {"r2SCAN": 0.86}}, {"relaxed_in": "r2SCAN", "place": "the fifth atomic layer of β-Ga₂O₃", "sort": "in place of O", "height_over_the_boundary_A": -5.1, "neighbours": "2 Ga at 1.99 to 2.01 Å", "replaces_atom": 113, "largest_move_of_another_atom_A": 0.8, "counts_as_the_interface": true, "energy_eV": {"r2SCAN": 0.64, "HSE06": 0.64}, "electron_barrier_shift_eV": {"r2SCAN": -0.71, "HSE06": -0.83}}, {"relaxed_in": "r2SCAN", "place": "the first atomic layer of β-Ga₂O₃", "sort": "in place of O", "height_over_the_boundary_A": -1.4, "neighbours": "2 Ga at 1.84 to 2.13 Å", "replaces_atom": 118, "moved_off_that_site_A": 0.5, "counts_as_the_interface": true, "energy_eV": {"r2SCAN": 0.2}, "electron_barrier_shift_eV": {"r2SCAN": -0.23}}, {"relaxed_in": "r2SCAN", "place": "the first atomic layer of β-Ga₂O₃", "sort": "in place of O", "height_over_the_boundary_A": -1.3, "neighbours": "2 Ga at 1.84 to 2.11 Å", "replaces_atom": 108, "counts_as_the_interface": true, "energy_eV": {"r2SCAN": 0.03, "HSE06": 0.03}, "electron_barrier_shift_eV": {"r2SCAN": -0.36, "HSE06": -0.41}}, {"relaxed_in": "r2SCAN", "place": "the first atomic layer of β-Ga₂O₃", "sort": "in place of O", "height_over_the_boundary_A": -1.3, "neighbours": "2 Ga at 1.84 to 2.11 Å", "replaces_atom": 109, "counts_as_the_interface": true, "energy_eV": {"r2SCAN": 0.0, "HSE06": 0.0}, "electron_barrier_shift_eV": {"r2SCAN": -0.35, "HSE06": -0.4}}, {"relaxed_in": "r2SCAN", "place": "the first atomic layer of β-Ga₂O₃", "sort": "in place of O", "height_over_the_boundary_A": -1.2, "neighbours": "2 Ga at 1.86 to 2.15 Å", "replaces_atom": 119, "counts_as_the_interface": true, "energy_eV": {"r2SCAN": 0.14}, "electron_barrier_shift_eV": {"r2SCAN": -0.34}}], "change_in_an_electrons_potential_energy": {"about": "In r²SCAN, with the dopant on that lowest site: the median over the other atoms in slices of 4 Å, against the deep atoms of β-Ga₂O₃.", "height_over_the_boundary_A": [-22, -18, -14, -10, -6, -2, 3, 6, 10, 14, 17], "eV": [0.0, 0.0, 0.0, 0.01, 0.01, 0.05, 0.35, 0.35, 0.35, 0.35, 0.35]}, "structures": {"about": "Cartesian positions in Å, both relaxed in r²SCAN. The doped one has the lowest site at the interface, and began from PET-MAD's relaxed structure. Atoms count from 1.", "cell": [[3.0385, 5.8078, 0.0], [-6.0771, 5.8078, 0.0], [0.0, 0.0, 52.7777]], "boundary_z": 29.53, "held_atoms": [1, 2, 3, 4, 5, 15, 21, 22, 23, 24, 25, 35, 41, 42, 43, 44, 45, 55, 146, 147, 154, 155, 162, 163, 170, 171, 178, 179], "clean": ["Ga -4.556 5.838 7.378", "Ga -3.037 8.734 6.769", "O 1.521 4.183 6.520", "O -4.556 7.484 6.500", "O -3.037 5.851 8.441", "Ga -1.518 8.745 9.680", "Ga -3.037 4.367 13.394", "Ga -3.037 5.756 10.394", "Ga -1.518 7.342 12.603", "O -1.518 4.558 10.515", "O -3.037 8.564 12.513", "O -1.518 7.134 10.597", "O -3.037 5.961 12.424", "O -1.518 4.407 14.431", "O -3.037 8.711 8.662", "Ga 0.001 7.266 15.564", "Ga -1.518 4.276 16.365", "O 0.001 3.068 16.438", "O 0.001 5.677 16.541", "O -1.518 7.226 14.532", "Ga 1.521 5.838 7.378", "Ga 0.001 2.927 6.769", "O -1.518 4.183 6.520", "O -1.518 1.676 6.500", "O 0.001 0.043 8.441", "Ga 1.521 2.938 9.681", "Ga -3.037 10.175 13.393", "Ga -3.037 11.564 10.393", "Ga -4.557 7.342 12.603", "O -4.556 4.558 10.515", "O 0.001 2.756 12.513", "O -4.557 7.134 10.597", "O 0.001 0.153 12.424", "O -4.557 4.407 14.430", "O 0.001 2.903 8.662", "Ga -3.037 7.266 15.564", "Ga -1.518 10.085 16.364", "O -3.038 3.069 16.437", "O -3.038 5.677 16.541", "O -4.557 7.225 14.532", "Ga -1.518 5.838 7.378", "Ga -3.037 2.927 6.769", "O -1.518 9.991 6.520", "O -1.518 7.484 6.500", "O 0.001 5.851 8.441", "Ga -1.518 2.938 9.680", "Ga 0.001 4.367 13.394", "Ga 0.001 5.756 10.393", "Ga -1.518 1.534 12.603", "O 1.521 4.558 10.515", "O 0.001 8.564 12.513", "O 1.521 7.134 10.597", "O 0.001 5.961 12.424", "O 1.520 4.407 14.430", "O -3.037 2.903 8.662", "Ga 0.001 1.458 15.564", "Ga 1.520 4.277 16.365", "O -3.037 8.877 16.438", "O -3.038 11.485 16.541", "O 1.520 7.225 14.532", "Ga -1.516 2.907 19.352", "Ga 0.001 5.895 18.541", "O -1.519 7.104 18.470", "O -1.518 4.493 18.367", "O 0.002 2.947 20.387", "Ga 1.518 5.801 21.506", "Ga 0.000 2.809 22.326", "O -4.555 7.414 22.386", "O 1.518 4.216 22.493", "O -0.001 5.762 20.473", "Ga -1.519 8.714 19.346", "Ga -3.037 5.894 18.542", "O -4.557 7.103 18.473", "O -4.557 4.494 18.366", "O -3.038 2.950 20.381", "Ga -1.518 5.803 21.511", "Ga 0.002 8.624 22.312", "O -1.521 1.603 22.384", "O -1.512 4.213 22.489", "O -3.036 5.761 20.475", "Ga 1.518 2.906 19.349", "Ga 0.000 0.086 18.541", "O 1.520 7.105 18.473", "O 1.519 4.493 18.366", "O -3.038 8.757 20.380", "Ga -4.557 5.805 21.506", "Ga -3.039 8.629 22.310", "O -1.519 7.416 22.386", "O -1.524 10.025 22.487", "O -3.038 11.568 20.474", "Ga -0.002 1.444 25.349", "Ga 1.520 4.437 24.492", "O 0.004 5.639 24.410", "O -0.003 3.023 24.335", "O -4.531 7.310 26.343", "Ga -3.029 10.162 27.439", "Ga -4.567 7.161 28.288", "O -3.023 6.002 28.331", "O -2.918 8.614 28.502", "O 1.510 4.321 26.436", "Ga 0.019 7.256 25.274", "Ga -1.518 4.432 24.492", "O -3.041 5.637 24.388", "O -3.030 3.036 24.308", "O 1.499 7.260 26.362", "Ga -0.010 4.328 27.466", "Ga -1.503 1.505 28.323", "O -0.014 0.153 28.293", "O 0.045 2.746 28.392", "O -1.526 4.319 26.429", "Ga -3.053 7.243 25.257", "Ga -4.558 4.437 24.487", "O -3.037 11.458 24.442", "O -3.043 8.849 24.312", "O -1.524 7.274 26.267", "Ga -3.038 4.339 27.496", "Ga -1.520 7.260 28.160", "O -0.150 5.887 28.484", "O -0.025 8.501 28.352", "O -1.503 10.119 26.419", "Pt 1.692 6.825 30.779", "Pt -1.130 3.354 31.913", "Pt -0.798 5.644 33.304", "Pt -0.521 8.005 34.770", "Pt -2.888 6.672 31.778", "Pt -2.609 9.100 33.295", "Pt -5.341 5.594 34.814", "Pt 1.003 2.103 30.693", "Pt 1.347 4.461 31.998", "Pt 1.608 6.848 33.508", "Pt -1.125 3.350 34.836", "Pt -0.675 5.655 30.659", "Pt -0.496 8.062 31.811", "Pt -3.225 4.473 33.263", "Pt -2.908 6.750 34.756", "Pt -2.682 9.071 30.649", "Pt -5.290 5.569 31.868", "Pt 1.063 2.080 33.438", "Pt 1.326 4.466 34.827", "Pt -3.241 4.480 36.268", "Pt -2.938 6.796 37.678", "Pt -2.635 9.108 39.098", "Pt -5.372 5.633 40.533", "Pt 1.005 2.157 41.961", "Pt 1.309 4.477 43.411", "Pt 1.612 6.800 44.847", "Pt -1.123 3.316 46.278", "Pt 1.018 2.122 36.237", "Pt 1.317 4.464 37.647", "Pt 1.620 6.792 39.092", "Pt -1.118 3.318 40.532", "Pt -0.814 5.632 41.973", "Pt -0.511 7.958 43.413", "Pt -3.250 4.477 44.847", "Pt -2.946 6.800 46.278", "Pt -0.813 5.670 36.193", "Pt -0.513 7.967 37.681", "Pt -3.245 4.479 39.132", "Pt -2.944 6.806 40.555", "Pt -2.641 9.127 41.977", "Pt -5.379 5.643 43.405", "Pt 1.004 2.154 44.847", "Pt 1.308 4.477 46.278", "Pt -2.626 9.086 36.190", "Pt -5.363 5.608 37.679", "Pt 1.007 2.152 39.084", "Pt 1.313 4.471 40.522", "Pt 1.617 6.794 41.957", "Pt -1.118 3.309 43.404", "Pt -0.819 5.638 44.847", "Pt -0.515 7.962 46.278", "Pt 1.619 6.815 36.281", "Pt -1.123 3.341 37.683", "Pt -0.814 5.650 39.095", "Pt -0.509 7.954 40.551", "Pt -3.246 4.476 41.978", "Pt -2.946 6.802 43.415", "Pt -2.642 9.123 44.847", "Pt -5.377 5.639 46.278"], "doped": ["Ga -4.556 5.838 7.305", "Ga -3.037 8.734 6.695", "O 1.521 4.183 6.447", "O -4.556 7.484 6.426", "O -3.037 5.851 8.367", "Ga -1.518 8.748 9.607", "Ga -3.045 4.372 13.326", "Ga -3.040 5.759 10.322", "Ga -1.525 7.346 12.533", "O -1.520 4.560 10.443", "O -3.044 8.568 12.445", "O -1.522 7.137 10.527", "O -3.043 5.964 12.354", "O -1.527 4.414 14.364", "O -3.037 8.711 8.589", "Ga -0.008 7.274 15.495", "Ga -1.529 4.284 16.300", "O -0.010 3.077 16.370", "O -0.011 5.687 16.476", "O -1.527 7.232 14.463", "Ga 1.521 5.838 7.305", "Ga 0.001 2.927 6.695", "O -1.518 4.183 6.447", "O -1.518 1.676 6.426", "O 0.001 0.043 8.367", "Ga 1.520 2.940 9.607", "Ga -3.046 10.179 13.326", "Ga -3.040 11.566 10.322", "Ga -4.563 7.346 12.533", "O -4.559 4.560 10.443", "O -0.006 2.761 12.446", "O -4.560 7.137 10.527", "O -0.004 0.156 12.354", "O -4.565 4.414 14.363", "O 0.001 2.903 8.589", "Ga -3.047 7.274 15.495", "Ga -1.529 10.093 16.298", "O -3.049 3.077 16.370", "O -3.050 5.687 16.476", "O -4.566 7.231 14.464", "Ga -1.518 5.838 7.305", "Ga -3.037 2.927 6.695", "O -1.518 9.991 6.447", "O -1.518 7.484 6.426", "O 0.001 5.851 8.367", "Ga -1.518 2.940 9.607", "Ga -0.007 4.372 13.327", "Ga -0.001 5.758 10.322", "Ga -1.525 1.538 12.533", "O 1.518 4.560 10.443", "O -0.006 8.568 12.445", "O 1.517 7.137 10.527", "O -0.004 5.964 12.354", "O 1.512 4.414 14.364", "O -3.037 2.903 8.589", "Ga -0.008 1.466 15.496", "Ga 1.510 4.283 16.301", "O -3.048 8.884 16.370", "O -3.050 11.494 16.476", "O 1.511 7.232 14.463", "Ga -1.530 2.918 19.292", "Ga -0.013 5.906 18.473", "O -1.534 7.115 18.409", "O -1.531 4.503 18.302", "O -0.017 2.961 20.335", "Ga 1.501 5.815 21.440", "Ga -0.018 2.809 22.283", "O -4.572 7.428 22.314", "O 1.500 4.235 22.436", "O -0.015 5.775 20.405", "Ga -1.537 8.727 19.284", "Ga -3.054 5.906 18.475", "O -4.573 7.117 18.412", "O -4.571 4.505 18.300", "O -3.056 2.965 20.318", "Ga -1.535 5.821 21.433", "Ga -0.023 8.637 22.244", "O -1.545 1.617 22.319", "O -1.529 4.235 22.423", "O -3.056 5.770 20.408", "Ga 1.500 2.918 19.296", "Ga -0.015 0.098 18.476", "O 1.506 7.117 18.410", "O 1.505 4.502 18.303", "O -3.053 8.770 20.322", "Ga -4.575 5.817 21.442", "Ga -3.056 8.635 22.258", "O -1.535 7.426 22.319", "O -1.552 10.042 22.429", "O -3.056 11.580 20.409", "Ga -0.012 1.467 25.366", "Ga 1.511 4.452 24.419", "O -0.010 5.655 24.380", "O -0.016 3.026 24.288", "O -4.551 7.349 26.394", "Ga -3.039 10.164 27.392", "Ga -4.518 7.048 28.404", "O -2.968 5.963 28.281", "O -2.870 8.654 28.464", "O 1.508 4.308 26.366", "Ga 0.001 7.298 25.208", "Ga -1.557 4.474 24.390", "O -3.083 5.687 24.324", "O -3.057 3.065 24.230", "O 1.457 7.282 26.331", "Ga -0.057 4.521 27.233", "Ga -1.620 1.412 28.324", "O -0.049 0.197 28.171", "F -0.200 2.969 28.218", "O -1.589 4.341 26.301", "Ga -3.102 7.270 25.253", "Ga -4.584 4.469 24.431", "O -3.056 11.493 24.414", "O -3.069 8.861 24.262", "O -1.538 7.291 26.211", "Ga -3.051 4.317 27.434", "Ga -1.538 7.300 28.111", "O -0.152 5.930 28.388", "O -0.039 8.513 28.310", "O -1.517 10.136 26.358", "Pt 1.798 6.827 30.731", "Pt -0.995 3.320 31.919", "Pt -0.693 5.610 33.321", "Pt -0.431 7.976 34.769", "Pt -2.775 6.640 31.805", "Pt -2.508 9.082 33.275", "Pt -5.265 5.591 34.812", "Pt 1.157 2.041 30.673", "Pt 1.462 4.436 31.941", "Pt 1.703 6.815 33.477", "Pt -1.031 3.305 34.843", "Pt -0.586 5.626 30.690", "Pt -0.371 8.043 31.809", "Pt -3.117 4.445 33.291", "Pt -2.836 6.750 34.758", "Pt -2.555 9.041 30.639", "Pt -5.185 5.545 31.867", "Pt 1.152 2.068 33.428", "Pt 1.415 4.435 34.806", "Pt -3.171 4.465 36.259", "Pt -2.882 6.788 37.672", "Pt -2.590 9.097 39.095", "Pt -5.339 5.620 40.538", "Pt 1.023 2.151 41.964", "Pt 1.315 4.477 43.411", "Pt 1.612 6.800 44.847", "Pt -1.123 3.316 46.278", "Pt 1.086 2.114 36.267", "Pt 1.375 4.450 37.656", "Pt 1.667 6.779 39.097", "Pt -1.089 3.316 40.529", "Pt -0.797 5.631 41.971", "Pt -0.505 7.957 43.413", "Pt -3.250 4.477 44.847", "Pt -2.946 6.800 46.278", "Pt -0.740 5.645 36.178", "Pt -0.454 7.948 37.667", "Pt -3.201 4.467 39.121", "Pt -2.911 6.795 40.550", "Pt -2.622 9.118 41.977", "Pt -5.371 5.639 43.406", "Pt 1.004 2.154 44.847", "Pt 1.308 4.477 46.278", "Pt -2.557 9.077 36.179", "Pt -5.304 5.595 37.682", "Pt 1.051 2.142 39.105", "Pt 1.344 4.467 40.532", "Pt 1.634 6.793 41.958", "Pt -1.112 3.310 43.404", "Pt -0.819 5.638 44.847", "Pt -0.515 7.962 46.278", "Pt 1.694 6.782 36.279", "Pt -1.066 3.322 37.684", "Pt -0.769 5.639 39.082", "Pt -0.478 7.946 40.542", "Pt -3.228 4.469 41.973", "Pt -2.939 6.797 43.415", "Pt -2.642 9.123 44.847", "Pt -5.377 5.639 46.278"]}, "notes_on_the_results": {"warnings": ["On some of the other sites r²SCAN's Fermi level reaches a band edge, which limits their shifts.", "In r²SCAN a site about halfway to the interior of β-Ga₂O₃ differs from the like site there by −0.20 eV, so that reference depends on its depth or its neighbours.", "In r²SCAN the segregation energy from β-Ga₂O₃ changes by +0.30 eV at the lower density, so the main value isn't a lone dopant's."]}, "run_times": ["r²SCAN relaxation in our DFT code, 29 runs (179 atoms): 363 to 2,093 s each on 16 vCPUs (AMD EPYC).", "search of the dopant's sites with the learned potential PET-MAD (179 atoms): 316 s on 16 vCPUs (Intel Xeon).", "r²SCAN single point in our DFT code, 20 runs (179 atoms): 100 to 1,101 s each on 16 vCPUs (AMD EPYC).", "run in our DFT code that needed a larger machine (179 atoms): 792 s on 16 vCPUs (AMD EPYC).", "r²SCAN single point in our DFT code, 4 runs (179 to 358 atoms): 419 to 978 s each on 32 vCPUs (AMD EPYC).", "HSE06 single point in our DFT code, 5 runs (179 atoms): 530 to 661 s each on 60 vCPUs (AMD EPYC, Intel Xeon).", "HSE06 single point in our DFT code, 5 runs (179 atoms): 305 to 479 s each on 32 vCPUs (AMD EPYC).", "r²SCAN relaxation in our DFT code, 3 runs (358 atoms): 986 to 2,088 s each on 32 vCPUs (AMD EPYC).", "r²SCAN band edges of a bulk crystal in our DFT code, 2 runs (10 atoms): 10 to 37 s each on 16 vCPUs (AMD EPYC).", "HSE06 band edges of a bulk crystal in our DFT code (10 atoms): 34 s on 16 vCPUs (AMD EPYC)."]}